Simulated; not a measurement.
{"formula": "CsLiSO3·2H2O", "space_group": "Cm", "property": "band gap", "method": {"name": "HSE06, without phonons or spin–orbit coupling, but for the values that name the coupling", "program": "dft"}, "notes": ["HSE06's band edges were sought on its k-mesh, at points where the ground state's bands lie at or near their edges, and where its own levels pointed to a narrower gap. So a place that symmetry doesn't fix is usually taken from those bands, and is only rough.", "Coordinates of k are in the reciprocal axes of the conventional cell."], "structure": {"cell": {"a": 11.914, "b": 5.655, "c": 4.766, "beta": 108.67}, "sites": [["Cs", "2a", 0, 0, 0], ["Li", "2a", 0.3216, 0, 0.3788], ["H", "2a", 0.5413, 0, 0.4515], ["H", "2a", 0.5417, 0, 0.7859], ["H", "4b", 0.2363, 0.1347, 0.7816], ["S", "2a", 0.7405, 0, 0.2804], ["O", "2a", 0.2247, 0, 0.6454], ["O", "2a", 0.4903, 0, 0.5781], ["O", "2a", 0.6044, 0, 0.1691], ["O", "4b", 0.2763, 0.2841, 0.1341]], "relaxed_in": "r²SCAN", "starting_structure": "a measured one from the Crystallography Open Database"}, "values": {"band_gap_eV": 5.9, "gap_type": "indirect", "valence_top_at": "zone-boundary point k = (1, 0, −0.5)", "conduction_bottom_at": "Γ", "least_direct_gap_eV": 6.39, "least_direct_gap_at": "near k = (0.37, 0, 0)", "band_gap_with_spin_orbit_eV": 5.9}, "ground_state": {"method": "r²SCAN", "program": "dft", "energy_above_hull_meV_per_atom": 45, "band_gap_eV": 5.01, "magnetic_order": "none"}, "notes_on_the_results": {"notes": ["Spin–orbit coupling doesn't change the gap in r²SCAN on this structure, and so is taken not to change HSE06's."], "on_the_method": {"known_error": "In our tests on crystals other than halides to which it gave 4 to 6 eV, HSE06 missed 14 measured band gaps by 0.4 eV on average, nearly always too narrow, and 28 edges of absorption by as much, either way."}}, "run_times": {"this_property": ["HSE06 single point with band energies (12 atoms, 32 k-points, bands at 5 k-points): 14 s on 16 vCPUs (AMD EPYC).", "r²SCAN+SOC single point with band energies (12 atoms, 60 k-points, with a search for the band edges over many further k-points): 14 s on 16 vCPUs (AMD EPYC).", "Together these used 7.5 vCPU-minutes.", "Of these, the runs added for a study of the band edges with spin–orbit coupling (methods run: r²SCAN+SOC) used 3.7 vCPU-minutes.", "A calculation may also rest on runs that weren't added for it."]}}